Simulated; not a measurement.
{"step": "AlCl2* + CuI* → AlCl2I* + Cu*", "face": "θ-CuAl₂(001)", "about": "Part of a network of reactions for the thermal atomic layer deposition of CuAl2 on itself. The slab was cut from the crystal at rev-vdW-DF2's lattice (a = 6.044, c = 4.870 Å), and is 7.1 Å thick, with its lowest 55% of atoms held and Al outermost. In rev-vdW-DF2 it had the lowest surface energy of 29 endings of 9 low-index faces that aren't polar, each in its smallest cell, at chemical potentials midway between those of the film's equilibria with its two neighbouring solids. In rev-vdW-DF2's tests of this slab with Cl, CO and an adatom, a finer k-mesh than the energies' moved an energy of adsorption by up to 0.07 eV (5.8%), a wider cell (where the site was the same) by 0.02 eV (1.8%), and more held layers by 0.10 eV (8.0%), where the percentages are of those energies' mean size. The film is taken to be this form of the crystal, though it may grow in another, or be amorphous.", "method": "Plane-wave PAW DFT in our DFT code. rev-vdW-DF2 made the structures and vibrations, from starts that learned potentials proposed, and r²SCAN+rVV10, optB88-vdW and RPBE are single points on those structures. optB88-vdW is close kin to rev-vdW-DF2, so their agreement shows little, and RPBE has no dispersion, so it binds large fragments too weakly. A star marks what is adsorbed. Each fragment is alone in its cell on a clean face, where a film that grows is crowded and rough. Energies are electronic, with no zero-point energy unless they say so. The slab is Al64Cu24, with its lowest 48 atoms held, in a cell of 1.46 nm² by 25 Å, with a dipole correction. Its k-mesh is 3×3 for structures and 3×3 for energies, which are extrapolated from a Gaussian smearing of 0.2 eV. Each energy had a search for lower electronic states. rev-vdW-DF2's also tested for a magnet, and the other methods have spin only where it found one. Wavenumbers are with the slab held still, so by the reduced mass the stretch of a bond to one of its atoms is too low, by up to about half where that atom is much the lighter. Reactants and products are each at their lowest found, and apart, from runs that aren't among those timed here. For a metal complex that any cycle doses, a whole silane, H2, O2, O3 and N2O, that is only among the forms in which it lands from the gas. Atoms count as bonded within 1.22 times the sum of their covalent radii plus 0.1 Å, and hollows of different stacking aren't told apart.", "search": "The learned potential PET-MAD began 18 scans and 40 guesses with the bonds half made, and refined the lowest, which it also tried at 24 other places. Another learned potential climbed from 32 copies of the lowest tops. DFT tried 2 of the lowest paths, and a lower one may exist. Moves between sites and conformers are taken to be faster than the step. One calculator jumped between all these structures, which is the likely cause of any warning on its trajectory's energy.", "known_errors": ["Against 15 barriers of small molecules on Ru, Rh, Ir and NiAl, derived from measurements (three are those of functionals that match molecular beams, one of them RPBE), the mean absolute error was 0.41 eV (46% of the mean size) in rev-vdW-DF2, 0.50 (55%) in r²SCAN+rVV10, 0.35 (39%) in optB88-vdW and 0.16 (18%) in RPBE. On average rev-vdW-DF2 put the 7 from the gas 0.56 eV (77%) too low, the 5 splittings on the surface 0.29 eV (31%) too low and the 3 recombinations 0.28 eV (22%) too high. In rev-vdW-DF2, 29 differences between them of over 0.2 eV (0.87 on average) were 58% off, and 86% had the right sign. So rev-vdW-DF2 missed our pass mark (0.2 eV and 25%, with differences under 50% off and 85% right in sign). RPBE met it. Trends between faces are barely tested. No measured case had a halogen, a precursor or a large ligand, or was on Mo or a silicide.", "In all 26 whole reactions that were checked against tabulated enthalpies (of metal halides, carbonyls and RuO₄), all four methods put the way from the gaseous precursor to the film too far uphill, by a mean 1.6 to 1.9 eV a molecule (47% to 57% of the mean size). Their spread doesn't show this error, and how it's shared among the steps is unknown.", "A random 162 steps were searched again on PET-MAD alone, about three times as hard and from another seed. In rev-vdW-DF2 its top was over 0.1 eV lower (about 14% of a typical barrier) in 24, and that much higher in 11. Only 10 of the lower ones were converged saddles that lead to the products, and those were at most 0.5 eV lower.", "As a test of the program alone, VASP made r²SCAN+rVV10 single points on the same structures for 1099 steps of smaller fragments without spin. Its barriers differed from our DFT code's by a mean 0.004 eV (0.6% of their mean size), and by at most 0.03."], "outcome": "The top is a saddle that was converged on DFT's forces, with a negative curvature along its mode. DFT relaxations from its two sides gave the structures before and after it. Those could stop at 0.05 eV/Å, so either may be a shelf and no true minimum. It's the highest point of a path of several stages, not all of which DFT followed.", "top_above_the_reactants_eV": {"rev-vdW-DF2": 0.56, "r²SCAN+rVV10": 0.68, "optB88-vdW": 0.57, "RPBE": 0.67, "range": "0.12 eV, 19% of their mean size (0.12 eV without RPBE)"}, "reaction_energy_eV": {"rev-vdW-DF2": 0.18, "r²SCAN+rVV10": 0.14, "optB88-vdW": 0.17, "RPBE": 0.29, "range": "0.15 eV, 77% of their mean size (0.04 eV without RPBE)", "signs": "agree"}, "rates": {"about": "By transition-state theory, at kT/h over the highest in free energy of the top and the two sides, with no tunnelling, diffusion or count of equivalent paths. Where two fragments meet, a constant is per site, and is to be multiplied by both coverages. The adsorbate's atoms vibrate harmonically on a rigid slab, with imaginary modes and those under 50 cm⁻¹ raised to that, which understates the entropy of what is loosely bound.", "°C": [200, 300, 400], "forward": {"rev-vdW-DF2_zero_point_change_to_the_top_eV": -0.01, "rev-vdW-DF2_prefactor_over_the_top_at_300_°C_per_s": "1.3e+12", "log10_rate_constant_per_s": {"rev-vdW-DF2": [6.2, 7.2, 8.0], "r²SCAN+rVV10": [4.9, 6.2, 7.1], "optB88-vdW": [6.0, 7.1, 7.8], "RPBE": [5.0, 6.3, 7.1], "range": [1.3, 1.0, 0.9], "range_without_RPBE": [1.3, 1.0, 0.9]}}, "backward": {"rev-vdW-DF2_zero_point_change_to_the_top_eV": -0.01, "rev-vdW-DF2_prefactor_over_the_top_at_300_°C_per_s": "2.7e+12", "log10_rate_constant_per_s": {"rev-vdW-DF2": [8.5, 9.2, 9.7], "r²SCAN+rVV10": [6.8, 7.8, 8.5], "optB88-vdW": [8.2, 9.0, 9.5], "RPBE": [8.5, 9.2, 9.7], "range": [1.7, 1.4, 1.2], "range_without_RPBE": [1.7, 1.4, 1.2]}}}, "in_rev-vdW-DF2": {"apart": {"AlCl2*": "Al to 2 Al; Cl to 1 Al", "CuI*": "Cu to 4 Al and 1 Cu; I to 1 Al", "AlCl2I*": "Al to 1 Al; Cl to 1 Al; I to 1 Al", "Cu*": "Cu to 4 Al and 2 Cu"}, "along_the_path": {"before": {"eV_against_the_top_on_the_structures_mesh": -0.53, "parting_Cu4–I5_Å": 2.54, "forming_Al1–I5_Å": 2.72, "bonded": "Al to 1 Al; Cl to 1 Al; Cu to 4 Al and 1 Cu"}, "top": {"eV_against_the_top_on_the_structures_mesh": 0.0, "parting_Cu4–I5_Å": 3.6, "forming_Al1–I5_Å": 2.58, "bonded": "Al to 1 Al; Cl to 1 Al (×2); Cu to 4 Al and 1 Cu"}, "after": {"eV_against_the_top_on_the_structures_mesh": -0.12, "parting_Cu4–I5_Å": 5.32, "forming_Al1–I5_Å": 2.51, "bonded": "Al to 1 Al; Cl to 1 Al (×2); Cu to 4 Al and 1 Cu"}}, "at_the_top": {"bonds_to_the_slab_Å": {"Al1–Al(s)": [2.51], "Cl2–Al(s)": [2.44], "Cl3–Al(s)": [2.77], "Cu4–Cu(s)": [2.41], "Cu4–Al(s)": [2.5, 2.53, 2.54, 2.56]}, "own_bonds_Å": {"Al1–Cl2": 2.29, "Al1–Cl3": 2.24, "Al1–I5": 2.58}, "bader_charge_e": "not given, as its basins were doubtful", "work_function_eV": {"clean": 4.06, "with_it": 4.64}, "d_band_centre_of_the_bonded_atoms_when_clean_eV": -3.8, "largest_move_of_a_slab_atom_Å": 0.29, "wavenumbers_cm-1": "28i 24 46 53 79 96 105 108 113 154 157 185 319 336 381", "structure_Å": "Al1 0.00 0.00 2.36; Cl2 2.26 0.30 2.59; Cl3 -0.77 2.03 2.89; Cu4 0.56 -4.34 1.32; I5 -0.65 -2.03 3.81; Al(s) -0.39 -0.50 -0.07; Al(s) 2.68 0.59 0.20; Al(s) -1.33 2.53 0.22; Cu(s) 0.59 -4.47 -1.08; Al(s) 1.61 -2.43 0.10; Al(s) 2.57 -5.48 0.24; Al(s) -1.50 -3.49 0.13; Al(s) -0.38 -6.45 0.25"}}, "doubts": ["Some of these results are doubtful; see the notes after them."], "notes_on_the_results": {"doubts": ["Cu* moves distant atoms of the slab by up to 0.63 Å, so its energy may include a change of the face itself."]}, "run_times": ["a search for a fragment's poses with the learned potential PET-MAD (91 atoms): 500 s on 16 vCPUs (AMD EPYC).", "a search for a step's saddles with the learned potential PET-MAD (93 atoms): 1,614 s on 16 vCPUs (AMD EPYC).", "rev-vdW-DF2 search for a saddle and its ends in our DFT code, with the learned potential PET-MAD choosing the steps (93 atoms): 1,433 s on 16 vCPUs (AMD EPYC).", "rev-vdW-DF2 relaxation of a slab in our DFT code (88 atoms): 45 s on 16 vCPUs (AMD EPYC).", "rev-vdW-DF2 single point on a slab in our DFT code, with a search for lower electronic states, 3 runs (88 to 93 atoms): 29 to 300 s each on 16 vCPUs (AMD EPYC).", "r²SCAN+rVV10 single point on a slab in our DFT code, with a search for lower electronic states, 2 runs (88 to 93 atoms): 112 to 201 s each on 16 vCPUs (AMD EPYC).", "optB88-vdW single point on a slab in our DFT code, with a search for lower electronic states, 2 runs (88 to 93 atoms): 32 to 60 s each on 16 vCPUs (AMD EPYC).", "RPBE single point on a slab in our DFT code, with a search for lower electronic states, 2 runs (88 to 93 atoms): 34 to 52 s each on 16 vCPUs (AMD EPYC).", "searches for saddles and their ends with a learned potential, and not DFT (93 atoms): 34 s on one shared H100.", "rev-vdW-DF2 force constants of an adsorbate by finite differences in our DFT code (93 atoms): 831 s on 16 vCPUs (AMD EPYC)."]}